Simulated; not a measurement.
{"formula": "SrCa3Ge2", "space_group": "Pmc2_1", "property": "point defect", "of": {"defect": "Ca on Sr's site"}, "method": {"name": "r²SCAN supercell at one k-point, searched from several starting structures in PBEsol, corrected for its size, and set against HSE06's band edges", "program": "VASP 6.6.1, with our DFT code for the band edges and the permittivity, and pydefect 0.10.1 for the correction"}, "notes": ["Charges from +2 to −2 were calculated, in a supercell of 48 atoms whose images lie 12.0 Å apart. There, at one mean-value k-point, away from Γ, VASP relaxed 15 defect structures with PBEsol, and then, with r²SCAN, the best at each charge that the defect held. A relaxation stops, often at its first step in the second functional, once it is predicted to gain under 4 meV more in the first or 8 meV in the second, and that gain is counted. One that runs out of steps may have up to 50 meV left. The size correction (after Kumagai and Oba) uses a static permittivity of 23 to 26 by axis.", "An electron that might trap itself beside it wasn't sought. Only the nearest neighbours are listed, so longer bonds may be left out."], "values": {"host_band_gap_eV": 0.82, "stable_charges": [0], "transition_levels": [], "formation_energy_with_fermi_level_at_valence_band_top_eV": {"0": -0.01}, "formation_energy_with_fermi_level_in_mid_gap_eV": -0.01, "growth_for_these_energies": {"favours_the_defect": "most", "chemical_potentials_from_elements_at_0_K_eV": {"Ca": 0.0, "Sr": -0.01}, "in_equilibrium_with": ["the phases into which the crystal would decompose, in its place", "solid Ca₂Ge from the Materials Project", "solid SrCaGe from the Materials Project"]}}, "structure": {"cell": {"a": 4.894, "b": 9.051, "c": 7.909}, "sites": [["Sr", "2a", 0, 0.071, 0], ["Ca", "2a", 0, 0.33, 0.3693], ["Ca", "2b", 0.5, 0.1798, 0.6684], ["Ca", "2b", 0.5, 0.4262, 0.0429], ["Ge", "2a", 0, 0.3563, 0.7557], ["Ge", "2b", 0.5, 0.1489, 0.2795]], "relaxed_in": "r²SCAN", "starting_structure": "a calculated one from the Alexandria database"}, "ground_state": {"method": "r²SCAN", "program": "our DFT code", "energy_above_hull_meV_per_atom": 6, "magnetic_order": "none"}, "notes_on_the_results": {"notes": ["Aligned by the mean electrostatic potential, HSE06's valence-band top lies 0.09 eV below r²SCAN's, and its conduction-band bottom 0.04 eV above r²SCAN's, whose gap is 0.69 eV with the supercell's settings. Unless it is said below, a deep level stays put while those edges move, so its depth changes by that edge's shift.", "The defect is neutral at every Fermi level, with no level in the gap.", "At a charge of 0, it has 5 Ge at 3.11 to 3.64 Å and 6 Ca at 3.59 to 3.79 Å, where Sr had 5 Ge at 3.23 to 3.60 Å and 6 Ca at 3.59 to 3.77 Å.", "These energies put the crystal 6 meV per atom above its competing phases of other formulas, which is within the functional's error, so it is taken as level with them, which narrows the chemical potentials' range or fixes them.", "When neutral it costs about nothing, so it mixes freely with the host.", "The remaining notes are on the crystal's structure and ground state.", "At its size, the gap in r²SCAN is typically 20 to 40% too narrow, by our tests, and can be under half the real one."], "on_the_method": {"known_error": "This sort of defect wasn't checked systematically, but donors' levels deeper than 0.1 eV were 0.4 eV from measured ones on average, and anion vacancies' 0.6 eV; formation energies were 0.5 eV off for Schottky and Frenkel pairs, nearly all in halides, and a like calculation of neutral oxygen vacancies was 0.8 eV off."}}, "run_times": {"this_property": ["Our DFT code, r²SCAN single point (12 atoms, 45 k-points): 31 s on 4 vCPUs (Intel Xeon).", "Our DFT code, HSE06 single point with band energies (12 atoms, 54 k-points, bands at 2 k-points): 3.1 min on 16 vCPUs (AMD EPYC).", "Our DFT code, r²SCAN single point with band energies (12 atoms, 72 k-points, bands at 4 k-points): 28 s on 4 vCPUs (Intel Xeon).", "Our DFT code, r²SCAN DFPT Γ-point phonons, permittivity and Born charges with their ground state (12 atoms, 108 k-points, further k-points of its own for the field's response): 2.1 min on 16 vCPUs (AMD EPYC).", "pydefect, finite-size charge corrections, 12 runs: 2 s each on 4 vCPUs, summing to 24 s.", "Its runs, timed or not, include those on the perfect crystal, and any on an element, but not those behind its hull of competing phases."]}}